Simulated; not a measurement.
{"material": "Fe(110) on C(111) (diamond structure)", "family": "metal films on covalent crystals", "design": {"metal": "Fe(110)", "substrate": "diamond(111)"}, "interface": "Fe(110) on C(111) (diamond structure)", "metal_structure": "bcc", "model": "A clean film on a clean face, at 0 K. It is strained to a common cell with at least six of its atoms to a layer, and never to a smaller one or a multiple of that, even where the two lattices match, so it usually meets the face at many different sites. The work of adhesion is the work to part them, or twice the metal's surface energy if that is less. The contact angle follows from it by the Young–Dupré equation.", "method": "r²SCAN+rVV10 with PAW at 450 eV, in the DFT code. The learned potential PET-MAD searched for the face's reconstruction and the film's placing, and DFT relaxed the lowest that it found, with the ceramic's lower half held and the film's outer layers rigid. There is no dipole correction. The ceramic's surface energy is for a slab 32 Å thick, with four times the layers of the one under the film and all its atoms free, by r²SCAN+rVV10, with its own PAW datasets and a smooth cutoff centred on 450 eV, with a dipole correction and 0.05 eV of smearing. A slab half as thick gives the same within 1%. Each material's crystal, the ceramic's surface energy, the metal's and an insulator's band edges were calculated once beforehand, and aren't among this design's timed runs. The crystals and edges are from the DFT code, and a surface energy whose method isn't given above is from the DFT code.", "check_against_measurements": {"summary": "This method failed its check. The work of adhesion was compared with published wetting, mostly read at second hand. Nearly all is of liquid drops, whose works were divided by 0.78, the median ratio of the liquids' measured tensions to the calculated surface energies. On 27 pairs, changes were 0.65 J/m² off, where 0.45 was allowed and predicting none gives 0.61, and the values were 0.7 J/m² too high on average, perhaps because the measured faces were oxidised. Changes of metal on one crystal were 0.44 off, against 0.70, and changes of crystal 0.92, against 0.36. The angle was not scored, and the height and the barrier are unchecked. Only six of the listed crystals were compared, and no film of Sb, Bi or a compound.", "properties": {}}, "warnings": ["PET-MAD has no spin and distorts iron films, so this placing is little better than random. A defect left in the film can lower the work by about 0.25 J/m².", "The pair was screened for reactions by a potential with no spin, which can miss this metal's."], "caution": "Some of these results are doubtful; see the notes after them.", "work_of_adhesion_J_per_m2": 2.48, "work_to_part_J_per_m2": 2.48, "work_to_part_before_sides_relax_J_per_m2": 3.3, "work_to_part_by_PET_MAD_J_per_m2": 2.47, "given_back_as_sides_relax_J_per_m2": {"film": 0.04, "ceramic": 0.78}, "contact_angle_degrees": 97, "metal_surface_energy_J_per_m2": 2.84, "ceramic_surface_energy_mean_of_both_faces_J_per_m2": 4.15, "first_layer_above_highest_ceramic_atom_angstrom": 1.87, "first_layer_to_nearest_ceramic_atom": {"Fe–C": {"least_angstrom": 1.95, "mean_angstrom": 2.2, "film_atoms": 11, "film_atoms_near_the_least": 8, "near_means_within_angstrom": 0.35}}, "in_the_top_angstrom_of_a_cell_of_the_bare_face": "4 C", "area_angstrom2": 65.8, "film_principal_strains": [0.052, -0.0135], "angle_as_laid_between_film_shortest_in_plane_bond_and_face_shortest_repeat_degrees": 37.6, "k_mesh": [4, 3, 1], "electron_barrier_with_HSE06_edges_eV": 3.87, "ceramic_HSE06_gap_on_its_mesh_eV": 5.34, "barrier_range_over_the_middle_atoms_eV": 0.26, "barrier_definition": "The bulk's HSE06 conduction edge, lined up on the electrostatic potential at the slab's middle atoms, less the slab's r²SCAN+rVV10 Fermi level. The range is the span of those atoms' line-ups. That span is between single sites of a thin, relaxed slab, and isn't the mean's error. In 173 test designs the innermost atoms alone moved the mean by at most about 0.25 eV.", "bulk_HSE06_and_r2SCAN_edges_seconds_on_16_CPUs": 7, "structure_relaxed_by_PET_MAD": {"cell_angstrom": [[3.774, 6.537, 0.0], [-7.548, 4.358, 0.0], [0.0, 0.0, 25.712]], "elements": ["C", "C", "C", "C", "C", "C", "C", "C", "C", "C", "C", "C", "C", "C", "C", "C", "C", "C", "C", "C", "C", "C", "C", "C", "C", "C", "C", "C", "C", "C", "C", "C", "C", "C", "C", "C", "C", "C", "C", "C", "C", "C", "C", "C", "C", "C", "C", "C", "C", "C", "C", "C", "C", "C", "C", "C", "C", "C", "C", "C", "C", "C", "C", "C", "C", "C", "C", "C", "C", "C", "C", "C", "C", "C", "C", "C", "C", "C", "C", "C", "C", "C", "C", "C", "C", "C", "C", "C", "C", "C", "C", "C", "C", "C", "C", "C", "Fe", "Fe", "Fe", "Fe", "Fe", "Fe", "Fe", "Fe", "Fe", "Fe", "Fe", "Fe", "Fe", "Fe", "Fe", "Fe", "Fe", "Fe", "Fe", "Fe", "Fe", "Fe", "Fe", "Fe", "Fe", "Fe", "Fe", "Fe", "Fe", "Fe", "Fe", "Fe", "Fe", "Fe", "Fe", "Fe", "Fe", "Fe", "Fe", "Fe", "Fe", "Fe", "Fe", "Fe"], "positions_angstrom": [[-0.686, 3.302, 5.502], [0.572, 5.48, 5.502], [-1.944, 1.123, 5.502], [-4.46, 5.48, 5.502], [-3.202, 7.659, 5.502], [-5.718, 3.302, 5.502], [-5.622, 7.604, 6.195], [-4.364, 9.783, 6.195], [-6.88, 5.425, 6.195], [-1.848, 5.425, 6.195], [-0.59, 7.604, 6.195], [-3.106, 3.247, 6.195], [-1.911, 2.557, 5.5], [-0.653, 4.736, 5.5], [0.605, 6.915, 5.5], [-5.685, 4.736, 5.5], [-4.427, 6.915, 5.5], [-3.169, 9.094, 5.5], [0.5, 2.618, 6.2], [1.758, 4.796, 6.2], [-0.758, 0.439, 6.2], [-3.274, 4.796, 6.2], [-2.016, 6.975, 6.2], [-4.532, 2.618, 6.2], [-2.578, 2.941, 7.734], [-1.32, 5.12, 7.734], [-0.063, 7.299, 7.734], [-6.352, 5.12, 7.734], [-5.094, 7.299, 7.734], [-3.836, 9.478, 7.734], [0.037, 2.884, 7.754], [1.295, 5.063, 7.754], [-1.221, 0.705, 7.754], [-3.737, 5.063, 7.754], [-2.479, 7.242, 7.754], [-4.995, 2.884, 7.754], [-3.774, 2.179, 8.259], [-2.516, 4.358, 8.259], [-1.258, 6.537, 8.259], [0.0, 0.0, 8.259], [1.258, 2.179, 8.259], [2.516, 4.358, 8.259], [-1.258, 2.179, 8.259], [-0.0, 4.358, 8.259], [1.258, 6.537, 8.259], [-5.032, 4.358, 8.259], [-3.774, 6.537, 8.259], [-2.516, 8.715, 8.259], [-3.778, 2.181, 9.914], [-2.518, 4.358, 9.914], [-1.262, 6.54, 9.91], [-0.003, 0.002, 9.912], [1.254, 2.181, 9.914], [2.513, 4.359, 9.909], [-1.265, 2.183, 9.743], [-0.01, 4.363, 9.738], [1.251, 6.541, 9.742], [-5.038, 4.362, 9.747], [-3.78, 6.538, 9.743], [-2.525, 8.722, 9.735], [-1.209, 3.602, 10.317], [0.048, 5.784, 10.316], [-2.466, 1.423, 10.32], [-4.982, 5.784, 10.322], [-3.723, 7.957, 10.31], [-6.24, 3.603, 10.315], [1.207, 3.662, 10.337], [2.469, 5.838, 10.343], [-0.048, 1.479, 10.347], [-2.562, 5.836, 10.347], [-1.312, 8.021, 10.331], [-3.818, 3.658, 10.352], [-1.817, 3.949, 12.762], [-0.56, 6.151, 12.743], [-3.104, 1.752, 12.722], [-5.61, 6.159, 12.743], [-4.353, 8.329, 12.662], [-6.863, 3.967, 12.724], [0.725, 3.941, 11.821], [1.991, 6.112, 11.843], [-0.531, 1.755, 11.848], [-3.026, 6.108, 11.842], [-1.794, 8.297, 11.822], [-4.301, 3.934, 11.856], [-3.167, 3.265, 12.79], [-1.926, 5.476, 12.787], [-0.658, 7.642, 12.628], [-6.954, 5.47, 12.746], [-5.715, 7.674, 12.715], [-4.435, 9.803, 12.715], [-0.722, 3.321, 11.824], [0.546, 5.495, 11.825], [-1.967, 1.13, 11.84], [-4.471, 5.495, 11.848], [-3.228, 7.667, 11.824], [-5.753, 3.324, 11.826], [-7.68, 11.696, 14.43], [-7.963, 14.406, 14.555], [-5.252, 11.494, 15.0], [-5.58, 14.215, 14.657], [-5.899, 16.667, 14.765], [-9.935, 12.706, 14.739], [-2.978, 10.785, 14.653], [-2.855, 13.35, 14.441], [-7.377, 9.243, 14.583], [-0.773, 12.32, 14.538], [-4.861, 8.704, 14.478], [-8.918, 11.525, 16.428], [-9.301, 14.03, 16.418], [-6.721, 10.593, 16.384], [-6.964, 13.124, 16.321], [-7.294, 15.671, 16.408], [-3.871, 7.348, 16.294], [-4.21, 9.918, 16.439], [-4.393, 12.981, 16.329], [-4.808, 15.421, 16.431], [-2.09, 12.205, 16.366], [-2.471, 14.698, 16.369], [-7.511, 11.795, 18.193], [-7.854, 14.37, 18.193], [-5.109, 11.2, 18.193], [-5.452, 13.776, 18.193], [-5.795, 16.35, 18.193], [-9.912, 12.389, 18.193], [-2.708, 10.606, 18.193], [-3.051, 13.181, 18.193], [-7.168, 9.22, 18.193], [-0.649, 12.587, 18.193], [-4.766, 8.625, 18.193], [-8.54, 10.804, 20.212], [-8.883, 13.379, 20.212], [-6.138, 10.21, 20.212], [-6.482, 12.785, 20.212], [-6.825, 15.36, 20.212], [-3.394, 7.041, 20.212], [-3.737, 9.616, 20.212], [-4.08, 12.191, 20.212], [-4.423, 14.766, 20.212], [-1.678, 11.597, 20.212], [-2.022, 14.172, 20.212]]}, "structure_relaxed_by_DFT": {"cell_angstrom": [[3.774, 6.537, 0.0], [-7.548, 4.358, 0.0], [0.0, 0.0, 25.712]], "elements": ["C", "C", "C", "C", "C", "C", "C", "C", "C", "C", "C", "C", "C", "C", "C", "C", "C", "C", "C", "C", "C", "C", "C", "C", "C", "C", "C", "C", "C", "C", "C", "C", "C", "C", "C", "C", "C", "C", "C", "C", "C", "C", "C", "C", "C", "C", "C", "C", "C", "C", "C", "C", "C", "C", "C", "C", "C", "C", "C", "C", "C", "C", "C", "C", "C", "C", "C", "C", "C", "C", "C", "C", "C", "C", "C", "C", "C", "C", "C", "C", "C", "C", "C", "C", "C", "C", "C", "C", "C", "C", "C", "C", "C", "C", "C", "C", "Fe", "Fe", "Fe", "Fe", "Fe", "Fe", "Fe", "Fe", "Fe", "Fe", "Fe", "Fe", "Fe", "Fe", "Fe", "Fe", "Fe", "Fe", "Fe", "Fe", "Fe", "Fe", "Fe", "Fe", "Fe", "Fe", "Fe", "Fe", "Fe", "Fe", "Fe", "Fe", "Fe", "Fe", "Fe", "Fe", "Fe", "Fe", "Fe", "Fe", "Fe", "Fe", "Fe", "Fe"], "positions_angstrom": [[-0.686, 3.302, 5.502], [0.572, 5.48, 5.502], [-1.944, 1.123, 5.502], [-4.46, 5.48, 5.502], [-3.202, 7.659, 5.502], [-5.718, 3.302, 5.502], [-5.622, 7.604, 6.195], [-4.364, 9.783, 6.195], [-6.88, 5.425, 6.195], [-1.848, 5.425, 6.195], [-0.59, 7.604, 6.195], [-3.106, 3.247, 6.195], [-1.911, 2.557, 5.5], [-0.653, 4.736, 5.5], [0.605, 6.915, 5.5], [-5.685, 4.736, 5.5], [-4.427, 6.915, 5.5], [-3.169, 9.094, 5.5], [0.5, 2.618, 6.2], [1.758, 4.796, 6.2], [-0.758, 0.439, 6.2], [-3.274, 4.796, 6.2], [-2.016, 6.975, 6.2], [-4.532, 2.618, 6.2], [-2.578, 2.941, 7.734], [-1.32, 5.12, 7.734], [-0.063, 7.299, 7.734], [-6.352, 5.12, 7.734], [-5.094, 7.299, 7.734], [-3.836, 9.478, 7.734], [0.037, 2.884, 7.754], [1.295, 5.063, 7.754], [-1.221, 0.705, 7.754], [-3.737, 5.063, 7.754], [-2.479, 7.242, 7.754], [-4.995, 2.884, 7.754], [-3.774, 2.179, 8.259], [-2.516, 4.358, 8.259], [-1.258, 6.537, 8.259], [0.0, 0.0, 8.259], [1.258, 2.179, 8.259], [2.516, 4.358, 8.259], [-1.258, 2.179, 8.259], [0.0, 4.358, 8.259], [1.258, 6.537, 8.259], [-5.032, 4.358, 8.259], [-3.774, 6.537, 8.259], [-2.516, 8.715, 8.259], [-3.775, 2.18, 9.91], [-2.518, 4.36, 9.907], [-1.261, 6.539, 9.904], [-0.0, 0.001, 9.907], [1.255, 2.181, 9.91], [2.514, 4.36, 9.907], [-1.265, 2.184, 9.74], [-0.008, 4.364, 9.74], [1.25, 6.541, 9.74], [-5.038, 4.363, 9.74], [-3.785, 6.543, 9.735], [-2.523, 8.72, 9.734], [-1.208, 3.603, 10.318], [0.048, 5.783, 10.32], [-2.464, 1.424, 10.318], [-4.984, 5.784, 10.32], [-3.723, 7.962, 10.312], [-6.236, 3.602, 10.309], [1.209, 3.661, 10.344], [2.469, 5.838, 10.345], [-0.047, 1.481, 10.346], [-2.569, 5.841, 10.332], [-1.307, 8.018, 10.339], [-3.819, 3.66, 10.348], [-1.834, 3.97, 12.728], [-0.575, 6.145, 12.746], [-3.083, 1.762, 12.725], [-5.606, 6.16, 12.749], [-4.347, 8.329, 12.7], [-6.844, 3.954, 12.693], [0.739, 3.936, 11.837], [1.998, 6.108, 11.839], [-0.517, 1.751, 11.841], [-3.029, 6.11, 11.818], [-1.778, 8.292, 11.83], [-4.298, 3.934, 11.848], [-3.158, 3.267, 12.752], [-1.926, 5.473, 12.688], [-0.649, 7.64, 12.7], [-6.935, 5.455, 12.734], [-5.688, 7.662, 12.729], [-4.427, 9.819, 12.738], [-0.707, 3.317, 11.833], [0.55, 5.494, 11.836], [-1.962, 1.13, 11.83], [-4.474, 5.495, 11.839], [-3.222, 7.671, 11.823], [-5.743, 3.316, 11.814], [-7.631, 11.794, 14.587], [-8.026, 14.412, 14.644], [-5.261, 11.205, 14.656], [-5.669, 13.828, 14.574], [-5.857, 16.328, 14.635], [-10.029, 12.418, 14.628], [-2.866, 10.685, 14.631], [-3.077, 13.189, 14.563], [-7.25, 9.279, 14.666], [-0.708, 12.594, 14.628], [-4.888, 8.669, 14.584], [-8.654, 10.845, 16.62], [-9.017, 13.414, 16.612], [-6.258, 10.244, 16.621], [-6.612, 12.824, 16.6], [-6.954, 15.389, 16.627], [-3.502, 7.07, 16.61], [-3.865, 9.643, 16.61], [-4.203, 12.238, 16.589], [-4.544, 14.783, 16.587], [-1.794, 11.635, 16.622], [-2.136, 14.199, 16.598], [-7.632, 11.828, 18.606], [-7.975, 14.403, 18.606], [-5.23, 11.234, 18.606], [-5.573, 13.809, 18.606], [-5.916, 16.384, 18.606], [-10.033, 12.422, 18.606], [-2.829, 10.64, 18.606], [-3.172, 13.214, 18.606], [-7.289, 9.253, 18.606], [-0.77, 12.62, 18.606], [-4.887, 8.659, 18.606], [-8.661, 10.838, 20.624], [-9.004, 13.413, 20.624], [-6.259, 10.243, 20.624], [-6.602, 12.818, 20.624], [-6.946, 15.393, 20.624], [-3.515, 7.074, 20.624], [-3.858, 9.649, 20.624], [-4.201, 12.224, 20.624], [-4.544, 14.799, 20.624], [-1.799, 11.63, 20.624], [-2.142, 14.205, 20.624]]}, "notes_on_the_results": {"warnings": ["The film lies on a thinner slab than the surface energy is for, and wasn't tried on a thicker one."]}, "run_times": ["search of a film's placings with PET-MAD (140 atoms): 120 s on 16 vCPUs (Intel Xeon).", "r²SCAN+rVV10 relaxation of a slab, 2 runs (140 atoms): 1,122 to 1,477 s each on 60 vCPUs (Intel Xeon).", "r²SCAN+rVV10 relaxation of a slab, 4 runs (44 to 96 atoms): 132 to 817 s each on 16 vCPUs (Intel Xeon).", "r²SCAN+rVV10 levels of a slab (140 atoms): 166 s on 60 vCPUs (Intel Xeon)."]}